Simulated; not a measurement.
{"formula": "GeSbTe3", "space_group": "R-3", "property": "relaxed structure and formation energy", "method": {"name": "r²SCAN+rVV10", "program": "dft", "known_error": "On layered crystals in our tests, it missed measured formation enthalpies by 0.08 eV per atom and volumes by 1.9% on average. Its competing phases and elements may have used one too. Put on one zero, their energies agreed within 0.13 meV per atom in nine of ten, but about one magnetic run in fifty ended in another state."}, "notes": ["A learned potential took the relaxation's first steps, and DFT finished it. No distortion of lower symmetry was looked for, except any that an order of spins or orbitals brings, so the crystal may be unstable against one.", "The values with spin–orbit coupling rest on a further run, with no atom moved. All the others leave it out.", "The hull is built from a list of measured and predicted phases of these elements, in the same method. Most of those were relaxed by a learned potential and then loosely by DFT, which in a few left the potential's cell as it was.", "The formation energy is relative to diamond Ge, rhombohedral Sb and trigonal Te.", "Its two gaps alone don't show whether spin–orbit coupling has inverted the bands.", "Without spin–orbit coupling, a narrow gap in r²SCAN+rVV10 of a compound of Sb, Te, Hg or Tl can be too wide as well as too narrow.", "With spin–orbit coupling a gap in r²SCAN+rVV10 is usually too narrow, unless the bands are inverted, so it needn't be nearer the real one than the gap without."], "caution": "Some of these results are doubtful; see the notes after them.", "structure": {"cell": {"a": 7.268, "c": 21.449}, "sites": [["Ge", "6c", 0, 0, 0.056], ["Sb", "6c", 0, 0, 0.3337], ["Te", "18f", 0.0023, 0.342, 0.9079]], "relaxed_in": "r²SCAN+rVV10", "before_relaxation": {"source": "a guess, made by putting other elements into another crystal's structure, and relaxing or resizing it with learned potentials", "space_group": "R-3", "cell": {"a": 7.223, "c": 22.615}, "sites": [["Ge", "6c", 0, 0, 0.0537], ["Sb", "6c", 0, 0, 0.334], ["Te", "18f", 0.0032, 0.345, 0.9116]]}}, "values": {"formation_energy_eV_per_atom": -0.108, "energy_above_hull_meV_per_atom": 0, "cohesive_energy_eV_per_atom": 2.98, "band_gap_eV": 0.35, "gap_is_direct": false, "least_direct_gap_eV": 0.37, "density_g_per_cm3": 5.86, "volume_Å3_per_atom": 32.71, "magnetic_order": "none", "formation_energy_with_spin_orbit_eV_per_atom": -0.103, "band_gap_with_spin_orbit_eV": 0.2, "least_direct_gap_with_spin_orbit_eV": 0.2, "dimensions_of_bonding": 2, "is_polar": false, "nearest_neighbours_Å": {"Ge–Ge": 2.4, "Ge–Te": 2.6, "Sb–Te": 3.1}, "neighbours": {"Ge": "1 Ge at 2.40 Å and 3 Te at 2.60 Å [GeTe₃, with angles of 112°]", "Sb": "6 Te (3 at 3.10 and 3 at 3.11 Å) [SbTe₆ octahedron, angles 83 to 97°]", "Te": "1 Ge at 2.60 Å and 2 Sb at 3.10 and 3.11 Å"}, "lowest_mixture_of_other_formulas": [{"formula": "GeSb6Te10", "space_group": "R-3m", "share_of_atoms": 0.567, "formation_energy_eV_per_atom": -0.123, "structure_is_by_analogy": true}, {"formula": "GeTe", "space_group": "R-3m", "share_of_atoms": 0.333, "formation_energy_eV_per_atom": -0.069, "structure_is_from": "Alexandria"}, {"formula": "Te", "share_of_atoms": 0.1}], "energy_above_that_mixture_meV_per_atom": -15}, "notes_on_the_results": {"notes": ["With a gap as narrow as this crystal's, r²SCAN+rVV10 can put the wrong valley lowest, as it does in Ge.", "Through its 3 Te, Ge shares corners with 6 Sb. Through its 6 Te, Sb shares edges with 3 Sb, and corners with 6 Ge.", "The strongest bonds, judged by their lengths, form layers, and the shortest contact between those is Te–Te at 4.01 Å.", "An estimate puts this formula's other structure higher. It rests on a stored DFT result in the DFT code's r²SCAN+D4, shifted by a fit to the scale of the DFT code's r²SCAN+rVV10. Only the shift depends on a structure that a learned potential relaxed. The nearest is in space group R3m, and is estimated to lie about 50 meV per atom higher.", "The relaxed crystal is itself among the listed phases, one built by analogy with a form of SbSiTe₃.", "No moments survive from a start with parallel spins.", "The band gap is indirect, from a point near k = (0.12, −0.06, 1.39) to the zone-boundary point k = (0, 0, 1.5). At their nearest, the two edges' k-points lie 0.10 Å⁻¹ apart. The least direct gap lies at the zone-boundary point k = (0, 0, 1.5). Here k is in the reciprocal axes of the conventional cell."]}, "run_times": {"relaxation_and_ground_state": ["The learned potential PET-MAD, first guess at the structure, which DFT may not use (10 atoms): 10 s on 4 vCPUs (AMD EPYC).", "r²SCAN+rVV10 single point, 4 runs (10 atoms): from 6 s (50 k-points, light settings) to 25 s (25 k-points, spin-polarised) on 4 vCPUs, summing to 48 s.", "r²SCAN+rVV10 relaxation, 2 runs (10 atoms): 10 s (5×5×5 k-mesh, 2 steps) and 11 s (4×4×4 k-mesh, 7 steps) on 16 vCPUs (AMD EPYC).", "r²SCAN+rVV10 single point with band energies, 4 runs (10 atoms, 81 k-points): from 8 s (bands at 45 k-points) to 11 s (bands at 90 k-points) on 16 vCPUs (AMD EPYC), summing to 37 s.", "r²SCAN+rVV10 single point with band energies (10 atoms, 81 k-points, bands at 14 k-points): 12 s on 4 vCPUs (AMD EPYC).", "r²SCAN+rVV10+SOC single point with band energies, 2 runs (10 atoms, 50 k-points): 10 s (bands at 11 k-points) and 10 s (with a search for the band edges over many further k-points) on 16 vCPUs (AMD EPYC).", "Together these used 25 vCPU-minutes."]}}